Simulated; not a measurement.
{"series": "Permittivity and gap: perovskite BaTiO₃ with 2 Ca for Ba in 8 formula units, made neutral, with its cations in a quasi-random order, stress-free", "what_changes": "what makes it neutral", "about": "These values are gathered from the members' own records, and the series may have further members that aren't given here. A pair of members is compared in the methods that have both. The methods disagree on it if two put it in opposite orders, each by more than any stated margin, and it's otherwise too close to tell if one is within that margin. Signs are counted likewise. A percentage is null where the mean size is within the margin. Agreement between methods doesn't show that they're right.", "quantities": [{"quantity": "1000 over the mean static permittivity", "methods_and_checks": ["DFT in VASP at 0 K, in small ordered cells, from structures that the learned potential PET-MAD proposed. Each functional has its own relaxations. A ferroelectric cell's permittivity is that of one frozen domain. So a dopant or strain that makes it more polar can lower it here, and yet raise it at room temperature, by bringing the Curie point nearer. No such permittivity has a check against measurements. Of the checks against measurements that bear on such cells, r²SCAN+rVV10 passed 2 and missed 3, as the members' records say. It missed the check of changes with doping and alloying. A doped cell is one arrangement in one shape of cell, either of which can decide the sign of a change."], "members": [{"member": "2 Hf for Ti", "note": "As the cell repeats, its added Ca and Hf atoms form endless rows of sites under 4 Å apart. By formal charges, its ions' shifts give a polarisation in µC/cm² of 28.7 in r²SCAN+rVV10, 31.4 in PBEsol and 28.5 in the LDA. Its own record lists a doubt.", "r²SCAN+rVV10": 20.5, "PBEsol": 19.0, "LDA": 9.9}, {"member": "2 Zr for Ti", "note": "As the cell repeats, its added Ca and Zr atoms form endless rows of sites under 4 Å apart. By formal charges, its ions' shifts give a polarisation in µC/cm² of 30.7 in r²SCAN+rVV10, 33.1 in PBEsol and 29.4 in the LDA. Its own record lists a doubt.", "r²SCAN+rVV10": 20.9, "PBEsol": 19.2, "LDA": 8.1}], "agreement": {"margin": 0.3, "all methods": {"on_each_member's_sign": {"agree": 2, "disagree": 0}, "on_each_pair's_order": {"agree": 0, "disagree": 1}}, "PBEsol against r²SCAN+rVV10": {"on_each_member's_sign": {"agree": 2, "disagree": 0}, "on_each_pair's_order": {"agree": 0, "disagree": 0, "too_close_to_tell": 1}, "mean_difference": -1.6, "mean_absolute_difference_as_percent_of_the_mean_size": 7.7, "mean_absolute_difference_in_changes_between_members_as_percent_of_their_mean_size": 50.0}, "LDA against r²SCAN+rVV10": {"on_each_member's_sign": {"agree": 2, "disagree": 0}, "on_each_pair's_order": {"agree": 0, "disagree": 1}, "mean_difference": -11.7, "mean_absolute_difference_as_percent_of_the_mean_size": 56.5, "mean_absolute_difference_in_changes_between_members_as_percent_of_their_mean_size": 550.0}}}, {"quantity": "the permittivity between fields of ±1 MV/cm along the most polarisable axis", "methods_and_checks": ["DFT in VASP at 0 K, in small ordered cells, from structures that the learned potential PET-MAD proposed. Each functional has its own relaxations. Of the checks against measurements that bear on such cells, r²SCAN+rVV10 passed none and missed 1, as the members' records say. A doped cell is one arrangement in one shape of cell, either of which can decide the sign of a change."], "members": [{"member": "2 Hf for Ti", "note": "As the cell repeats, its added Ca and Hf atoms form endless rows of sites under 4 Å apart. The field switches it in the LDA. Its own record lists a doubt.", "r²SCAN+rVV10": 146.0, "PBEsol": 140.0, "LDA": 134.0}, {"member": "2 Zr for Ti", "note": "As the cell repeats, its added Ca and Zr atoms form endless rows of sites under 4 Å apart. The field switches it in the LDA. Its own record lists a doubt.", "r²SCAN+rVV10": 148.0, "PBEsol": 143.0, "LDA": 138.0}], "agreement": {"margin": 4.1, "all methods": {"on_each_member's_sign": {"agree": 2, "disagree": 0}, "on_each_pair's_order": {"agree": 0, "disagree": 0, "too_close_to_tell": 1}}, "PBEsol against r²SCAN+rVV10": {"on_each_member's_sign": {"agree": 2, "disagree": 0}, "on_each_pair's_order": {"agree": 0, "disagree": 0, "too_close_to_tell": 1}, "mean_difference": -5.5, "mean_absolute_difference_as_percent_of_the_mean_size": 3.7, "mean_absolute_difference_in_changes_between_members_as_percent_of_their_mean_size": null}, "LDA against r²SCAN+rVV10": {"on_each_member's_sign": {"agree": 2, "disagree": 0}, "on_each_pair's_order": {"agree": 0, "disagree": 0, "too_close_to_tell": 1}, "mean_difference": -11.0, "mean_absolute_difference_as_percent_of_the_mean_size": 7.5, "mean_absolute_difference_in_changes_between_members_as_percent_of_their_mean_size": null}}}, {"quantity": "the gap, in eV", "methods_and_checks": ["DFT in VASP at 0 K, in small ordered cells, from structures that the learned potential PET-MAD proposed. Each functional has its own relaxations, but for the hybrids and any G₀W₀, which are on the r²SCAN+rVV10 structures. Of the checks against measurements that bear on such cells, HSE06 passed 1 and missed none, as the members' records say. A doped cell is one arrangement in one shape of cell, either of which can decide the sign of a change."], "members": [{"member": "2 Hf for Ti", "note": "As the cell repeats, its added Ca and Hf atoms form endless rows of sites under 4 Å apart. Its own record lists a doubt.", "r²SCAN+rVV10": 2.83, "PBEsol": 2.41, "LDA": 2.3, "HSE06": 3.97, "dielectric-dependent hybrid": 4.12}, {"member": "2 Zr for Ti", "note": "As the cell repeats, its added Ca and Zr atoms form endless rows of sites under 4 Å apart. Its own record lists a doubt.", "r²SCAN+rVV10": 2.83, "PBEsol": 2.39, "LDA": 2.27, "HSE06": 3.96, "dielectric-dependent hybrid": 4.1}], "agreement": {"margin": 0.02, "all methods": {"on_each_member's_sign": {"agree": 2, "disagree": 0}, "on_each_pair's_order": {"agree": 0, "disagree": 0, "too_close_to_tell": 1}}, "PBEsol against r²SCAN+rVV10": {"on_each_member's_sign": {"agree": 2, "disagree": 0}, "on_each_pair's_order": {"agree": 0, "disagree": 0, "too_close_to_tell": 1}, "mean_difference": -0.43, "mean_absolute_difference_as_percent_of_the_mean_size": 15.2, "mean_absolute_difference_in_changes_between_members_as_percent_of_their_mean_size": null}, "LDA against r²SCAN+rVV10": {"on_each_member's_sign": {"agree": 2, "disagree": 0}, "on_each_pair's_order": {"agree": 0, "disagree": 0, "too_close_to_tell": 1}, "mean_difference": -0.545, "mean_absolute_difference_as_percent_of_the_mean_size": 19.3, "mean_absolute_difference_in_changes_between_members_as_percent_of_their_mean_size": null}, "HSE06 against r²SCAN+rVV10": {"on_each_member's_sign": {"agree": 2, "disagree": 0}, "on_each_pair's_order": {"agree": 0, "disagree": 0, "too_close_to_tell": 1}, "mean_difference": 1.14, "mean_absolute_difference_as_percent_of_the_mean_size": 40.1, "mean_absolute_difference_in_changes_between_members_as_percent_of_their_mean_size": null}, "dielectric-dependent hybrid against r²SCAN+rVV10": {"on_each_member's_sign": {"agree": 2, "disagree": 0}, "on_each_pair's_order": {"agree": 0, "disagree": 0, "too_close_to_tell": 1}, "mean_difference": 1.28, "mean_absolute_difference_as_percent_of_the_mean_size": 45.2, "mean_absolute_difference_in_changes_between_members_as_percent_of_their_mean_size": null}}}]}